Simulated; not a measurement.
{"subject": "Diffusion of Zr along the (11-23)[1-100] symmetric tilt boundary of Ru (hcp)", "series": ["Solutes and the host's own atoms diffusing along the (11-23)[1-100] symmetric tilt boundary of Ru (hcp), in which the moving element changes", "Diffusion of Zr along grain boundaries of Ru (hcp), in which the boundary changes", "Diffusion of Zr along the (11-23)[1-100] symmetric tilt boundary of metals, in which the host changes"], "method": "Plane-wave PAW r²SCAN, at a cutoff of 450 eV, with no spin–orbit coupling, zero-point energy, tunnelling or entropy. The periodic cell has 156 sites and one defect, 9.2 Å from its images. Its size is fixed, as are the atoms at its second boundary, 13.0 Å away. The perfect crystal's cell has 96 sites, and meshes that are about as dense. A learned potential proposed the defect's forms and the hops between them, some of several atoms at once, within about 4.5 Å of the boundary. An optimiser of ours then relaxed on r²SCAN's forces the forms that might be lowest, and the forms and saddles of the lowest routes, aiming at 0.03 eV/Å, on 4 k-points and with a Gaussian smearing of 0.25 eV. Those runs had no spin. It passed by those of the host's hops that the potential, corrected by the case's DFT results, put about 0.3 eV or more under their route's top. For some lesser hop it found only a path that stays under the route's top, and no saddle. Hops in which atoms pass from site to site in a ring round the cell were left out. Each relaxed hop was traced from end to end, in steps that move no atom by more than about 1 Å, so a short one may have no points but its ends and its top. No frequencies were calculated. Each energy is a single point on 25 k-points, with a search for lower electronic states, extrapolated from a smearing of 0.15 eV. There the program solves a few k-points and interpolates to the rest, and the search's trials take a coarser mesh. The other methods are such single points on r²SCAN's deciding structures, on 25 k-points, scaled to their own volume of Ru: PBEsol (360 eV, lengths × 0.9954) and RPBE (360 eV, lengths × 1.0116). Lengths, charges and moments are r²SCAN's. A route is a chain of hops that carries Zr on without end, at least partly along the named direction, and its migration barrier is its highest point over that defect's lowest form. A guest and its vacancy or extra atom travel together, within about half the cell's width, so routes on which they part are left out. Each activation energy counts from the lowest state in its own cell, so where the boundary binds the mover it can have a higher one than the crystal and still carry more. An activation energy adds the cost of forming that defect from the lowest state of Zr in the same cell, with the host's atoms taken from or given to the perfect crystal.", "known_errors": "In random cases without a gap, a second search, twice as hard and on another potential, changed the easiest direction's value by 0.03 eV on average (2% of the mean value), and by over 0.1 eV in 4 of 32, and the other direction's by 0.02 eV on average (1% of the mean value), and by over 0.1 eV in 3 of 32. In tests, mostly of metals' grain boundaries, a new search in a cell of about twice the area changed the easiest direction's value by 0.15 eV on average (8% of the mean value), and by over 0.1 eV in 7 of 12, and the other direction's by 0.13 eV on average (6% of the mean value), and by over 0.1 eV in 3 of 11. One ordered boundary or interface at 0 K isn't a real one, which is more disordered and has many routes.", "lab_check": "This sort missed its lab check, of activation energies in metals. Differences between guests in one metal were off by 0.41 eV, or 148% of their measured size. Differences between metals' self-diffusion were off by 0.50 eV, or 54% of their measured size. Most guests' measurements are of the triple product, which includes segregation, and were compared with the route's top over the guest in the perfect crystal. The median of three of our higher-energy boundaries stood for a polycrystal. Each was taken in its easiest direction, though a real polycrystal needs the harder ones too.", "clean_boundary": {"method": "r²SCAN", "crystal": "hcp", "disorientation_deg": 87.18, "energy_J_m2": 1.886, "excess_volume_A": 0.29, "work_of_separation_J_m2": 5.13, "roomiest_hole_radius_A": 2.09, "roomiest_hole_radius_in_the_bulk_A": 1.89, "repeat_in_coincidence_cells": 1, "found_by": "A search of 1,621 trials on interatomic potentials, ranked by the learned PET-MAD, varied the grains' slide, the boundary's number of atoms and its repeat, at the crystal's composition. r²SCAN relaxed the lowest candidates, and this is the lowest of those that ended soundly, or the simplest that ties with it."}, "doubts": ["Some of these results are doubtful; see the notes after them."], "in_the_perfect_crystal": [{"defect": "Zr on a site", "searched": {"PET-MAD": {"starts": 5, "forms": 1}, "r²SCAN": {"forms": 1}}, "forms": [{"form": "A", "Zr": {"neighbours_A": {"Ru": [2.71, 2.71, 2.71, 2.71, 2.71, 2.71, 2.76, 2.76, 2.76, 2.77, 2.77, 2.77]}, "next_atom_beyond_those_A": 3.77, "Voronoi_volume_A3": 14.5, "from_the_nearest_Ru_site_A": 0.0, "Bader_charge_e": 1.58}, "over_the_lowest_form_eV": {"r²SCAN": 0.0}}], "lowest_form_over_the_lowest_state_of_Zr_here_eV": {"r²SCAN": 0.0, "PBEsol": 0.0, "RPBE": 0.0}}, {"defect": "Zr in place of Ru, with one Ru vacancy", "searched": {"PET-MAD": {"starts": 40, "forms": 10, "paths": 38}, "r²SCAN": {"forms": 4, "paths": 3}}, "forms": [{"form": "A", "Zr": {"neighbours_A": {"Ru": [2.63, 2.63, 2.66, 2.66, 2.77, 2.77, 2.81, 2.89, 2.89, 2.89, 2.89]}, "next_atom_beyond_those_A": 3.56, "Voronoi_volume_A3": 16.4, "from_the_nearest_Ru_site_A": 0.29, "Bader_charge_e": 1.59}, "emptiest_Ru_site_before_it_was_emptied": {"neighbours_A": {"Ru": [2.64, 2.64, 2.64, 2.64, 2.64, 2.64, 2.7, 2.7, 2.7, 2.7, 2.7, 2.7]}, "next_atom_beyond_those_A": 3.78, "Voronoi_volume_A3": 13.5}, "nearest_atom_to_that_site_now_A": 2.35, "Zr_to_that_A": 2.35, "over_the_lowest_form_eV": {"r²SCAN": 0.0}}, {"form": "B", "Zr": {"neighbours_A": {"Ru": [2.65, 2.65, 2.68, 2.7, 2.72, 2.72, 2.81, 2.81, 2.86, 2.86, 2.99]}, "next_atom_beyond_those_A": 3.56, "Voronoi_volume_A3": 16.2, "from_the_nearest_Ru_site_A": 0.24, "Bader_charge_e": 1.58}, "emptiest_Ru_site_before_it_was_emptied": {"neighbours_A": {"Ru": [2.64, 2.64, 2.64, 2.64, 2.64, 2.64, 2.7, 2.7, 2.7, 2.7, 2.7, 2.7]}, "next_atom_beyond_those_A": 3.78, "Voronoi_volume_A3": 13.5}, "nearest_atom_to_that_site_now_A": 2.46, "Zr_to_that_A": 2.46, "over_the_lowest_form_eV": {"r²SCAN": 0.1}}, {"form": "C", "Zr": {"neighbours_A": {"Ru": [2.71, 2.71, 2.71, 2.71, 2.71, 2.72, 2.76, 2.76, 2.77, 2.77, 2.77, 2.77]}, "next_atom_beyond_those_A": 3.77, "Voronoi_volume_A3": 14.5, "from_the_nearest_Ru_site_A": 0.01, "Bader_charge_e": 1.57}, "emptiest_Ru_site_before_it_was_emptied": {"neighbours_A": {"Ru": [2.64, 2.64, 2.64, 2.64, 2.64, 2.64, 2.7, 2.7, 2.7, 2.7, 2.7, 2.7]}, "next_atom_beyond_those_A": 3.78, "Voronoi_volume_A3": 13.5}, "nearest_atom_to_that_site_now_A": 2.61, "Zr_to_that_A": 4.68, "over_the_lowest_form_eV": {"r²SCAN": 0.42}}], "lowest_form_over_the_lowest_state_of_Zr_here_eV": {"r²SCAN": 2.4, "PBEsol": 2.6, "RPBE": 2.27}, "main_hops": [{"hop": 1, "between_forms": ["B", "B"], "atoms_that_move_A": [["Zr", 2.22]], "Zr_at_the_top": {"neighbours_A": {"Ru": [2.48, 2.5, 2.51, 2.54, 2.94, 2.94, 2.94, 2.94]}, "next_atom_beyond_those_A": 3.5, "Voronoi_volume_A3": 17.7, "Bader_charge_e": 1.56}, "top_over_its_two_ends_eV": {"r²SCAN": [0.84, 0.84]}, "top_over_the_lowest_form_eV": {"r²SCAN": 0.94}}, {"hop": 2, "between_forms": ["B", "one that isn't listed"], "atoms_that_move_A": [["Ru", 2.63]], "Ru_at_the_top": {"neighbours_A": {"Ru": [2.4, 2.45, 2.45, 2.55, 2.8, 2.8, 2.89, 2.89]}, "next_atom_beyond_those_A": 3.32, "Voronoi_volume_A3": 16.8, "Bader_charge_e": 0.03}, "top_over_the_lowest_form_eV": {"r²SCAN": 2.29}}, {"hop": 3, "between_forms": ["B", "C"], "atoms_that_move_A": [["Ru", 2.6]], "Ru_at_the_top": {"neighbours_A": {"Ru": [2.39, 2.44, 2.44, 2.56, 2.81, 2.81, 2.82, 2.82]}, "next_atom_beyond_those_A": 3.44, "Voronoi_volume_A3": 16.7, "Bader_charge_e": 0.03}, "top_over_its_two_ends_eV": {"r²SCAN": [2.26, 1.94]}, "top_over_the_lowest_form_eV": {"r²SCAN": 2.35}}], "lowest_route_in_any_direction": {"hops_in_a_repeat": 6, "repeat_A": 2.7, "highest_hop": 3, "migration_barrier_eV": {"r²SCAN": 2.35, "PBEsol": 2.42, "RPBE": 2.16}}}, {"defect": "Zr as an interstitial, or on a site beside an interstitial Ru atom", "not_calculated": "The learned potential put this defect's forms, and any routes that it found, over 1 eV above another's."}], "at_the_boundary": [{"defect": "Zr on a site", "searched": {"PET-MAD": {"starts": 25, "forms": 9}, "r²SCAN": {"forms": 1}}, "forms": [{"form": "A", "Zr": {"height_A": 0.0, "neighbours_A": {"Ru": [2.72, 2.72, 2.75, 2.75, 2.78, 2.78, 2.87, 2.87, 2.93, 2.93, 2.97, 2.98]}, "next_atom_beyond_those_A": 3.5, "Voronoi_volume_A3": 16.4, "from_the_nearest_Ru_site_A": 0.17, "Bader_charge_e": 1.63}, "over_the_lowest_form_eV": {"r²SCAN": 0.0}}], "lowest_form_over_the_lowest_state_of_Zr_here_eV": {"r²SCAN": 0.0, "PBEsol": 0.0, "RPBE": 0.0}}, {"defect": "Zr in place of Ru, with one Ru vacancy", "searched": {"PET-MAD": {"starts": 292, "forms": 279, "paths": 1001}, "r²SCAN": {"forms": 20, "paths": 17, "further_tops_looked_at": 37}}, "forms": [{"form": "A", "Zr": {"height_A": 0.0, "neighbours_A": {"Ru": [2.67, 2.68, 2.91, 2.91, 3.06, 3.06, 3.09, 3.09, 3.16, 3.16]}, "next_atom_beyond_those_A": 3.42, "Voronoi_volume_A3": 19.7, "from_the_nearest_Ru_site_A": 1.22, "Bader_charge_e": 1.7}, "emptiest_Ru_site_before_it_was_emptied": {"height_A": 1.21, "neighbours_A": {"Ru": [2.43, 2.57, 2.57, 2.61, 2.62, 2.67, 2.68, 2.68, 2.73, 2.92, 3.23]}, "next_atom_beyond_those_A": 3.66, "Voronoi_volume_A3": 14.2}, "nearest_atom_to_that_site_now_A": 1.22, "Zr_to_that_A": 1.22, "over_the_lowest_form_eV": {"r²SCAN": 0.0}}, {"form": "B", "Zr": {"height_A": 0.33, "neighbours_A": {"Ru": [2.65, 2.66, 2.72, 2.96, 3.03, 3.14, 3.17, 3.19, 3.25, 3.26, 3.27, 3.31]}, "next_atom_beyond_those_A": 3.43, "Voronoi_volume_A3": 19.8, "from_the_nearest_Ru_site_A": 1.04, "Bader_charge_e": 1.69}, "emptiest_Ru_site_before_it_was_emptied": {"height_A": 1.69, "neighbours_A": {"Ru": [2.49, 2.6, 2.63, 2.63, 2.63, 2.64, 2.66, 2.67, 2.67, 2.68, 2.94]}, "next_atom_beyond_those_A": 3.7, "Voronoi_volume_A3": 13.8}, "nearest_atom_to_that_site_now_A": 1.47, "Zr_to_that_A": 1.47, "over_the_lowest_form_eV": {"r²SCAN": 0.88}}, {"form": "C", "Zr": {"height_A": 0.18, "neighbours_A": {"Ru": [2.67, 2.76, 2.78, 2.82, 2.82, 2.88, 2.91, 2.93, 3.1, 3.11, 3.2]}, "next_atom_beyond_those_A": 3.59, "Voronoi_volume_A3": 18.8, "from_the_nearest_Ru_site_A": 0.41, "Bader_charge_e": 1.64}, "emptiest_Ru_site_before_it_was_emptied": {"height_A": 1.69, "neighbours_A": {"Ru": [2.49, 2.6, 2.63, 2.63, 2.63, 2.64, 2.66, 2.67, 2.67, 2.68, 2.94]}, "next_atom_beyond_those_A": 3.7, "Voronoi_volume_A3": 13.8}, "nearest_atom_to_that_site_now_A": 2.24, "Zr_to_that_A": 2.24, "over_the_lowest_form_eV": {"r²SCAN": 1.02}}, {"form": "D", "Zr": {"height_A": 1.45, "neighbours_A": {"Ru": [2.6, 2.65, 2.74, 2.75, 2.81, 2.96, 3.06, 3.07, 3.07, 3.1]}, "next_atom_beyond_those_A": 3.33, "Voronoi_volume_A3": 18.7, "from_the_nearest_Ru_site_A": 0.68, "Bader_charge_e": 1.64}, "emptiest_Ru_site_before_it_was_emptied": {"height_A": 0.58, "neighbours_A": {"Ru": [2.49, 2.52, 2.54, 2.63, 2.68, 2.68, 2.74, 2.74, 2.78, 2.94, 3.2, 3.23]}, "next_atom_beyond_those_A": 3.66, "Voronoi_volume_A3": 14.6}, "nearest_atom_to_that_site_now_A": 1.92, "Zr_to_that_A": 1.92, "over_the_lowest_form_eV": {"r²SCAN": 1.11}}, {"form": "E", "Zr": {"height_A": 0.44, "neighbours_A": {"Ru": [2.5, 2.61, 2.61, 2.65, 2.81, 2.91, 2.95, 3.02, 3.05, 3.07, 3.17, 3.3]}, "next_atom_beyond_those_A": 3.8, "Voronoi_volume_A3": 17.1, "from_the_nearest_Ru_site_A": 0.26, "Bader_charge_e": 1.54}, "emptiest_Ru_site_before_it_was_emptied": {"height_A": 0.58, "neighbours_A": {"Ru": [2.49, 2.52, 2.54, 2.63, 2.68, 2.68, 2.74, 2.74, 2.78, 2.94, 3.2, 3.23]}, "next_atom_beyond_those_A": 3.66, "Voronoi_volume_A3": 14.6}, "nearest_atom_to_that_site_now_A": 2.36, "Zr_to_that_A": 2.47, "over_the_lowest_form_eV": {"r²SCAN": 1.26}}, {"form": "F", "Zr": {"height_A": 0.52, "neighbours_A": {"Ru": [2.57, 2.58, 2.62, 2.69, 2.79, 2.81, 2.84, 2.85, 3.05, 3.06, 3.09, 3.09]}, "next_atom_beyond_those_A": 3.47, "Voronoi_volume_A3": 16.0, "from_the_nearest_Ru_site_A": 0.14, "Bader_charge_e": 1.58}, "emptiest_Ru_site_before_it_was_emptied": {"height_A": 0.58, "neighbours_A": {"Ru": [2.49, 2.52, 2.54, 2.63, 2.68, 2.68, 2.74, 2.74, 2.78, 2.94, 3.2, 3.23]}, "next_atom_beyond_those_A": 3.66, "Voronoi_volume_A3": 14.6}, "nearest_atom_to_that_site_now_A": 2.33, "Zr_to_that_A": 5.87, "over_the_lowest_form_eV": {"r²SCAN": 1.29}}, {"form": "G", "Zr": {"height_A": 0.52, "neighbours_A": {"Ru": [2.56, 2.57, 2.61, 2.68, 2.76, 2.81, 2.84, 2.88, 3.04, 3.07, 3.1, 3.13]}, "next_atom_beyond_those_A": 3.41, "Voronoi_volume_A3": 15.9, "from_the_nearest_Ru_site_A": 0.13, "Bader_charge_e": 1.57}, "emptiest_Ru_site_before_it_was_emptied": {"height_A": 2.03, "neighbours_A": {"Ru": [2.52, 2.57, 2.64, 2.66, 2.68, 2.68, 2.7, 2.73, 2.75, 2.77, 2.8, 3.2]}, "next_atom_beyond_those_A": 3.7, "Voronoi_volume_A3": 14.2}, "nearest_atom_to_that_site_now_A": 2.08, "Zr_to_that_A": 5.3, "over_the_lowest_form_eV": {"r²SCAN": 1.79}}, {"form": "H", "Zr": {"height_A": 1.75, "neighbours_A": {"Ru": [2.52, 2.7, 2.71, 2.71, 2.78, 2.79, 2.86, 2.98, 3.03, 3.07, 3.22]}, "next_atom_beyond_those_A": 3.5, "Voronoi_volume_A3": 17.3, "from_the_nearest_Ru_site_A": 0.32, "Bader_charge_e": 1.56}, "emptiest_Ru_site_before_it_was_emptied": {"height_A": 1.21, "neighbours_A": {"Ru": [2.43, 2.57, 2.57, 2.61, 2.62, 2.67, 2.68, 2.68, 2.73, 2.92, 3.23]}, "next_atom_beyond_those_A": 3.66, "Voronoi_volume_A3": 14.2}, "nearest_atom_to_that_site_now_A": 2.27, "Zr_to_that_A": 2.46, "over_the_lowest_form_eV": {"r²SCAN": 1.93}}, {"form": "I", "Zr": {"height_A": 1.52, "neighbours_A": {"Ru": [2.54, 2.67, 2.67, 2.71, 2.71, 2.77, 2.78, 2.78, 2.79, 2.86, 3.21]}, "next_atom_beyond_those_A": 3.62, "Voronoi_volume_A3": 15.5, "from_the_nearest_Ru_site_A": 0.17, "Bader_charge_e": 1.55}, "emptiest_Ru_site_before_it_was_emptied": {"height_A": 1.69, "neighbours_A": {"Ru": [2.49, 2.6, 2.63, 2.63, 2.63, 2.64, 2.66, 2.67, 2.67, 2.68, 2.94]}, "next_atom_beyond_those_A": 3.7, "Voronoi_volume_A3": 13.8}, "nearest_atom_to_that_site_now_A": 2.22, "Zr_to_that_A": 4.25, "over_the_lowest_form_eV": {"r²SCAN": 2.27}}], "lowest_form_over_the_lowest_state_of_Zr_here_eV": {"r²SCAN": 0.75, "PBEsol": 0.84, "RPBE": 0.72}, "main_hops": [{"hop": 1, "between_forms": ["E", "B"], "atoms_that_move_A": [["Ru", 2.79], ["Zr", 1.02]], "Zr_at_the_top": {"height_A": 0.44, "neighbours_A": {"Ru": [2.45, 2.58, 2.63, 2.68, 2.76, 2.83, 2.83, 2.99, 3.0, 3.06, 3.07, 3.23]}, "next_atom_beyond_those_A": 3.68, "Voronoi_volume_A3": 16.1, "Bader_charge_e": 1.53}, "top_over_its_two_ends_eV": {"r²SCAN": [1.16, 1.54]}, "top_over_the_lowest_form_eV": {"r²SCAN": 2.42}}, {"hop": 2, "between_forms": ["G", "F"], "atoms_that_move_A": [["Ru", 2.01]], "Ru_at_the_top": {"height_A": 0.99, "neighbours_A": {"Ru": [2.47, 2.52, 2.59, 2.64, 2.76, 2.81, 3.03]}, "next_atom_beyond_those_A": 3.19, "Voronoi_volume_A3": 17.6, "Bader_charge_e": 0.05}, "top_over_its_two_ends_eV": {"r²SCAN": [0.71, 1.21]}, "top_over_the_lowest_form_eV": {"r²SCAN": 2.5}}, {"hop": 3, "between_forms": ["I", "C"], "atoms_that_move_A": [["Ru", 2.54], ["Zr", 2.1], ["Ru", 0.83]], "Zr_at_the_top": {"height_A": 1.14, "neighbours_A": {"Ru": [2.53, 2.58, 2.7, 2.74, 2.81, 2.81, 2.9, 3.18]}, "next_atom_beyond_those_A": 3.23, "Voronoi_volume_A3": 17.4, "Bader_charge_e": 1.61}, "top_over_its_two_ends_eV": {"r²SCAN": [0.39, 1.64]}, "top_over_the_lowest_form_eV": {"r²SCAN": 2.66}}, {"hop": 4, "between_forms": ["I", "one that isn't listed"], "atoms_that_move_A": [["Ru", 2.11]], "Ru_at_the_top": {"height_A": 0.56, "neighbours_A": {"Ru": [2.48, 2.56, 2.59, 2.85, 2.91, 3.03, 3.04, 3.1], "Zr": [3.12]}, "next_atom_beyond_those_A": 3.34, "Voronoi_volume_A3": 18.6, "Bader_charge_e": 0.03, "moment_muB": 0.59}, "top_over_the_lowest_form_eV": {"r²SCAN": 2.8}}, {"hop": 5, "between_forms": ["D", "H"], "atoms_that_move_A": [["Ru", 2.91]], "Ru_at_the_top": {"height_A": 0.74, "neighbours_A": {"Ru": [2.41, 2.44, 2.52, 2.75, 2.82, 3.02], "Zr": [2.51]}, "next_atom_beyond_those_A": 3.27, "Voronoi_volume_A3": 17.3, "Bader_charge_e": -0.19}, "top_over_its_two_ends_eV": {"r²SCAN": [1.75, 0.93]}, "top_over_the_lowest_form_eV": {"r²SCAN": 2.86}}], "lowest_route_along_[1-100]": {"hops_in_a_repeat": 16, "repeat_A": {"[1-100]": 4.68, "[11-2-2]": 0.0}, "highest_hop": 2, "migration_barrier_eV": {"r²SCAN": 2.5, "PBEsol": 2.58, "RPBE": 2.31}}, "lowest_route_along_[11-2-2]": {"hops_in_a_repeat": 12, "repeat_A": {"[1-100]": 2.34, "[11-2-2]": 5.88}, "highest_hop": 5, "migration_barrier_eV": {"r²SCAN": 2.86, "PBEsol": 3.01, "RPBE": 2.66}}}, {"defect": "Zr as an interstitial, or on a site beside an interstitial Ru atom", "searched": {"PET-MAD": {"starts": 163, "forms": 69, "paths": 908}, "r²SCAN": {"forms": 10, "paths": 6, "further_tops_looked_at": 12}}, "forms": [{"form": "A", "Zr": {"height_A": 0.01, "neighbours_A": {"Ru": [2.74, 2.74, 2.75, 2.77, 2.83, 2.87, 2.88, 2.89, 2.92, 2.93, 2.94, 2.95, 3.27, 3.45]}, "next_atom_beyond_those_A": 3.88, "Voronoi_volume_A3": 16.5, "from_the_nearest_Ru_site_A": 0.25, "Bader_charge_e": 1.65}, "Ru_atom_farthest_off_a_site": {"height_A": 0.12, "neighbours_A": {"Ru": [2.34, 2.37, 2.52, 2.55, 2.55, 2.62, 2.66, 2.66, 2.92]}, "next_atom_beyond_those_A": 3.16, "Voronoi_volume_A3": 13.6, "from_the_nearest_Ru_site_A": 1.34}, "Zr_to_that_A": 4.95, "host_atoms_well_off_their_sites": 3, "over_the_lowest_form_eV": {"r²SCAN": 0.0}}, {"form": "B", "Zr": {"height_A": 0.43, "neighbours_A": {"Ru": [2.59, 2.66, 2.71, 2.74, 2.78, 2.8, 2.87, 2.92, 3.0, 3.07, 3.1, 3.16, 3.36]}, "next_atom_beyond_those_A": 3.72, "Voronoi_volume_A3": 16.7, "from_the_nearest_Ru_site_A": 0.22, "Bader_charge_e": 1.6}, "Ru_atom_farthest_off_a_site": {"height_A": 0.11, "neighbours_A": {"Ru": [2.34, 2.37, 2.51, 2.53, 2.54, 2.68, 2.7, 2.74]}, "next_atom_beyond_those_A": 2.98, "Voronoi_volume_A3": 13.9, "from_the_nearest_Ru_site_A": 1.34}, "Zr_to_that_A": 4.07, "host_atoms_well_off_their_sites": 3, "over_the_lowest_form_eV": {"r²SCAN": 0.4}}, {"form": "C", "Zr": {"height_A": 0.07, "neighbours_A": {"Ru": [2.56, 2.61, 2.62, 2.73, 2.73, 2.78, 2.88, 2.93, 2.96, 2.99, 3.15, 3.27, 3.28, 3.3]}, "next_atom_beyond_those_A": 3.89, "Voronoi_volume_A3": 16.0, "from_the_nearest_Ru_site_A": 0.51, "Bader_charge_e": 1.59}, "Ru_atom_farthest_off_a_site": {"height_A": 0.19, "neighbours_A": {"Ru": [2.32, 2.37, 2.43, 2.46, 2.56, 2.58, 2.59, 2.69, 2.72]}, "next_atom_beyond_those_A": 3.4, "Voronoi_volume_A3": 12.8, "from_the_nearest_Ru_site_A": 1.41}, "Zr_to_that_A": 4.4, "host_atoms_well_off_their_sites": 2, "over_the_lowest_form_eV": {"r²SCAN": 0.82}}], "lowest_form_over_the_lowest_state_of_Zr_here_eV": {"r²SCAN": 1.68, "PBEsol": 1.79, "RPBE": 1.55}, "main_hops": [{"hop": 1, "between_forms": ["C", "B"], "atoms_that_move_A": [["Zr", 3.0], ["Ru", 2.72], ["Ru", 2.21], ["Ru", 1.62], ["Ru", 1.31], ["Ru", 1.12]], "Zr_at_the_top": {"height_A": 0.01, "neighbours_A": {"Ru": [2.44, 2.46, 2.55, 2.59, 2.62, 2.64, 2.76, 2.94]}, "next_atom_beyond_those_A": 3.14, "Voronoi_volume_A3": 14.7, "Bader_charge_e": 1.41}, "top_over_its_two_ends_eV": {"r²SCAN": [1.33, 1.75]}, "top_over_the_lowest_form_eV": {"r²SCAN": 2.15}}], "lowest_route_along_[1-100]": {"hops_in_a_repeat": 10, "repeat_A": {"[1-100]": 2.34, "[11-2-2]": 5.88}, "highest_hop": 1, "migration_barrier_eV": {"r²SCAN": 2.15, "PBEsol": 2.13, "RPBE": 2.02}}, "lowest_route_along_[11-2-2]": {"hops_in_a_repeat": 10, "repeat_A": {"[1-100]": 2.34, "[11-2-2]": 5.88}, "highest_hop": 1, "migration_barrier_eV": {"r²SCAN": 2.15, "PBEsol": 2.13, "RPBE": 2.02}}}], "result": {"in the perfect crystal": {"carried_in_r²SCAN_by": "Zr in place of Ru, with one Ru vacancy", "activation_energy_eV": {"r²SCAN": 4.75, "PBEsol": 5.02, "RPBE": 4.43}}, "along [1-100]": {"carried_in_r²SCAN_by": "Zr in place of Ru, with one Ru vacancy", "activation_energy_eV": {"r²SCAN": 3.25, "PBEsol": 3.43, "RPBE": 3.03}}, "along [11-2-2]": {"carried_in_r²SCAN_by": "Zr in place of Ru, with one Ru vacancy", "activation_energy_eV": {"r²SCAN": 3.61, "PBEsol": 3.85, "RPBE": 3.38}}, "segregation_energy_eV_negative_if_bound": {"r²SCAN": -1.6, "PBEsol": -1.66, "RPBE": -1.49}, "easiest_top_over_the_lowest_state_in_the_perfect_crystal_eV": {"r²SCAN": 1.66, "PBEsol": 1.76, "RPBE": 1.53}, "easiest_direction_less_the_perfect_crystal_eV": {"r²SCAN": -1.5, "PBEsol": -1.6, "RPBE": -1.4}, "agreement": "The methods agree on the sign. In r²SCAN, PBEsol and RPBE the activation energy is lower along the boundary. They span 0.20 eV, or 13% of the largest.", "with_the_segregation_energy_counted": {"about": "That difference plus the segregation energy is the change in the activation energy of the flux of Zr, while it's dilute and in equilibrium with the perfect crystal. A strongly bound one soon fills its sites, and then gains less.", "easiest_direction_less_the_perfect_crystal_eV": {"r²SCAN": -3.09, "PBEsol": -3.26, "RPBE": -2.89}, "agreement": "The methods agree on the sign. In r²SCAN, PBEsol and RPBE that flux has a lower activation energy along the boundary. They span 0.37 eV, or 11% of the largest."}, "log10_rates": {"about": "The common logarithm of (kT/h) exp(−E/kT), per second, with that activation energy as E. The prefactor is assumed, and entropies and correlation are left out, so it may be off by a few powers of ten.", "at_100_C": {"easiest direction": {"r²SCAN": -31.0, "PBEsol": -33.4, "RPBE": -28.0, "spread": 5.4}, "perfect crystal": {"r²SCAN": -51.3, "PBEsol": -54.9, "RPBE": -46.9, "spread": 8.0}}, "at_400_C": {"easiest direction": {"r²SCAN": -11.2, "PBEsol": -12.5, "RPBE": -9.5, "spread": 3.0}, "perfect crystal": {"r²SCAN": -22.4, "PBEsol": -24.4, "RPBE": -20.0, "spread": 4.4}}}}, "structures": {"of": "Zr in place of Ru, with one Ru vacancy, at the boundary, relaxed in r²SCAN", "cell_A": [[7.0255, -5.8839, 0.0], [7.0255, 5.8839, 0.0], [0.0, 0.0, 26.038]], "boundary_at_z_A": 13.02, "symbols": "Ru Ru Ru Ru Ru Ru Ru Ru Ru Ru Ru Ru Ru Ru Ru Ru Ru Ru Ru Ru Ru Ru Ru Ru Ru Ru Ru Ru Ru Ru Ru Ru Ru Ru Ru Ru Ru Ru Ru Ru Ru Ru Ru Ru Ru Ru Ru Ru Ru Ru Ru Ru Ru Ru Ru Ru Ru Ru Ru Ru Ru Ru Ru Ru Ru Ru Ru Ru Ru Ru Ru Ru Ru Ru Ru Ru Ru Ru Ru Ru Ru Ru Ru Ru Ru Ru Ru Ru Ru Ru Ru Ru Ru Ru Ru Ru Ru Ru Ru Ru Ru Ru Ru Ru Ru Ru Ru Ru Ru Ru Ru Ru Ru Ru Ru Ru Ru Ru Ru Ru Ru Ru Ru Ru Ru Ru Ru Ru Ru Ru Ru Ru Ru Ru Ru Ru Ru Ru Ru Ru Ru Ru Ru Ru Ru Ru Ru Ru Ru Ru Ru Ru Ru Ru Zr", "lowest_form_A": [[2.34, 2.72, 0.0], [1.21, 0.24, 0.58], [-0.11, 3.74, 1.21], [3.74, 1.25, 1.69], [0.95, 1.25, 24.35], [0.11, 3.74, 24.83], [3.48, 0.24, 25.46], [7.02, 2.72, 0.0], [5.89, 0.24, 0.58], [4.57, 3.74, 1.21], [8.42, 1.25, 1.69], [5.63, 1.25, 24.35], [4.79, 3.74, 24.83], [8.16, 0.24, 25.46], [11.71, 2.72, 0.0], [10.58, 0.24, 0.58], [9.26, 3.74, 1.21], [13.1, 1.25, 1.69], [10.31, 1.25, 24.35], [9.48, 3.74, 24.83], [12.84, 0.24, 25.46], [2.17, 4.59, 2.04], [1.37, 2.13, 2.56], [-0.18, 5.55, 3.08], [-0.97, 3.1, 3.6], [-0.18, 0.61, 4.08], [1.37, 4.01, 4.55], [2.15, 1.54, 5.04], [-0.97, 4.96, 5.54], [-0.19, 2.48, 6.03], [3.71, 0.0, 6.52], [2.15, 3.4, 7.02], [1.37, 0.93, 7.5], [-0.19, 4.33, 7.99], [3.7, 1.87, 8.51], [2.15, 5.27, 8.96], [1.37, 2.8, 9.48], [2.14, 0.34, 9.97], [-1.0, 3.74, 10.46], [-0.22, 1.24, 11.0], [1.32, 4.66, 11.32], [-1.16, 5.7, 12.48], [-0.17, 3.21, 12.92], [1.14, 5.6, 13.64], [2.54, 0.34, 16.07], [-1.36, 4.62, 14.72], [0.24, 1.3, 15.02], [1.05, 3.74, 15.51], [3.31, 2.8, 16.55], [2.53, 5.27, 17.08], [0.98, 1.87, 17.53], [0.21, 4.34, 18.04], [3.31, 0.93, 18.54], [2.53, 3.4, 19.02], [0.97, 0.0, 19.52], [0.18, 2.48, 20.0], [0.97, 4.95, 20.49], [2.53, 1.54, 21.0], [-1.37, 4.0, 21.49], [0.17, 0.61, 21.95], [0.97, 3.1, 22.44], [0.18, 5.55, 22.95], [3.31, 2.13, 23.48], [2.51, 4.59, 24.0], [6.86, 4.59, 2.04], [6.06, 2.13, 2.56], [4.5, 5.55, 3.09], [3.71, 3.1, 3.6], [4.51, 0.61, 4.08], [6.06, 4.0, 4.55], [6.84, 1.54, 5.04], [3.72, 4.95, 5.55], [4.5, 2.48, 6.03], [8.39, -0.0, 6.52], [6.83, 3.4, 7.0], [6.05, 0.92, 7.5], [4.47, 4.34, 8.0], [8.38, 1.87, 8.48], [6.84, 5.27, 8.94], [6.03, 2.78, 9.43], [6.8, 0.34, 9.95], [3.63, 3.75, 10.53], [4.44, 1.31, 11.02], [6.04, 4.62, 11.32], [6.93, 2.16, 11.8], [3.55, 5.6, 12.4], [4.85, 3.2, 13.12], [5.83, 5.69, 13.57], [7.17, 2.13, 14.23], [3.36, 4.66, 14.72], [4.9, 1.24, 15.05], [5.68, 3.74, 15.58], [7.2, 0.32, 16.1], [8.01, 2.78, 16.6], [7.21, 5.28, 17.08], [5.65, 1.87, 17.55], [4.87, 4.33, 18.05], [7.99, 0.93, 18.54], [7.21, 3.4, 19.03], [5.66, -0.01, 19.52], [4.87, 2.48, 20.01], [5.65, 4.96, 20.5], [7.22, 1.54, 21.0], [3.31, 4.01, 21.49], [4.86, 0.61, 21.96], [5.65, 3.1, 22.44], [4.86, 5.55, 22.95], [8.0, 2.13, 23.48], [7.19, 4.59, 24.0], [11.54, 4.59, 2.04], [10.74, 2.13, 2.56], [9.19, 5.55, 3.09], [8.4, 3.1, 3.6], [9.2, 0.61, 4.08], [10.74, 4.01, 4.55], [11.52, 1.55, 5.04], [8.4, 4.96, 5.54], [9.18, 2.47, 6.03], [13.07, -0.0, 6.52], [11.52, 3.41, 7.01], [10.74, 0.93, 7.5], [9.17, 4.37, 8.01], [13.08, 1.87, 8.49], [11.52, 5.28, 8.96], [10.72, 2.78, 9.44], [11.53, 0.32, 9.94], [8.4, 3.75, 10.44], [9.19, 1.28, 10.97], [10.73, 4.66, 11.33], [11.56, 2.13, 11.81], [8.23, 5.57, 12.4], [9.36, 3.1, 13.02], [10.5, 5.56, 13.64], [11.8, 2.15, 14.24], [8.0, 4.65, 14.71], [9.54, 1.28, 15.07], [10.33, 3.75, 15.59], [11.93, 0.34, 16.09], [12.7, 2.78, 16.61], [11.89, 5.27, 17.1], [10.35, 1.87, 17.56], [9.56, 4.36, 18.03], [12.68, 0.92, 18.54], [11.9, 3.4, 19.03], [10.34, -0.0, 19.52], [9.55, 2.47, 20.01], [10.33, 4.96, 20.5], [11.9, 1.54, 21.0], [7.99, 4.01, 21.49], [9.54, 0.61, 21.95], [10.34, 3.1, 22.44], [9.55, 5.55, 22.95], [12.68, 2.13, 23.47], [11.88, 4.59, 24.0], [2.34, 2.29, 13.02]], "top_of_the_easiest_route_A": [[2.34, 2.72, 0.0], [1.21, 0.24, 0.58], [-0.11, 3.74, 1.21], [3.74, 1.25, 1.69], [0.95, 1.25, 24.35], [0.11, 3.74, 24.83], [3.48, 0.24, 25.46], [7.02, 2.72, 0.0], [5.89, 0.24, 0.58], [4.57, 3.74, 1.21], [8.42, 1.25, 1.69], [5.63, 1.25, 24.35], [4.79, 3.74, 24.83], [8.16, 0.24, 25.46], [11.71, 2.72, 0.0], [10.58, 0.24, 0.58], [9.26, 3.74, 1.21], [13.1, 1.25, 1.69], [10.31, 1.25, 24.35], [9.48, 3.74, 24.83], [12.84, 0.24, 25.46], [2.18, 4.6, 2.04], [1.38, 2.14, 2.56], [-0.17, 5.56, 3.08], [-0.95, 3.11, 3.6], [-0.15, 0.63, 4.08], [1.4, 4.03, 4.54], [2.18, 1.57, 5.04], [-0.93, 4.98, 5.54], [-0.15, 2.51, 6.02], [3.75, 0.03, 6.52], [2.18, 3.44, 7.0], [1.4, 0.95, 7.49], [-0.14, 4.38, 7.99], [3.76, 1.93, 8.43], [2.22, 5.32, 8.97], [1.41, 2.85, 9.45], [2.21, 0.39, 9.91], [-0.9, 3.78, 10.45], [-0.12, 1.32, 11.04], [1.48, 4.68, 11.39], [2.3, 2.19, 11.83], [-0.0, 3.13, 13.0], [1.08, 5.52, 13.7], [2.2, 1.98, 14.26], [-1.42, 4.57, 14.77], [-0.26, 0.76, 14.01], [0.9, 3.71, 15.61], [2.44, 0.26, 16.18], [3.23, 2.71, 16.59], [2.48, 5.23, 17.07], [0.9, 1.84, 17.57], [0.14, 4.3, 18.05], [3.26, 0.89, 18.57], [2.48, 3.37, 19.04], [0.93, -0.03, 19.53], [0.14, 2.44, 20.01], [0.93, 4.93, 20.5], [2.5, 1.52, 21.01], [-1.4, 3.98, 21.49], [0.15, 0.59, 21.96], [0.95, 3.08, 22.44], [0.16, 5.54, 22.96], [3.3, 2.12, 23.48], [2.5, 4.58, 24.0], [6.86, 4.6, 2.04], [6.07, 2.14, 2.56], [4.52, 5.56, 3.08], [3.73, 3.11, 3.6], [4.53, 0.63, 4.08], [6.08, 4.03, 4.54], [6.86, 1.57, 5.04], [3.75, 4.98, 5.53], [4.54, 2.51, 6.02], [8.44, 0.04, 6.52], [6.88, 3.44, 7.01], [6.1, 0.97, 7.5], [4.54, 4.38, 8.0], [8.45, 1.91, 8.47], [6.88, 5.32, 8.99], [6.11, 2.86, 9.44], [6.92, 0.4, 9.94], [3.77, 3.83, 10.49], [4.51, 1.38, 10.83], [6.07, 4.75, 11.54], [6.99, 2.33, 11.83], [4.6, 3.04, 12.96], [3.75, 5.65, 12.53], [7.09, 2.11, 14.24], [3.25, 4.52, 14.68], [4.79, 1.22, 15.08], [5.58, 3.69, 15.58], [7.14, 0.3, 16.14], [7.96, 2.74, 16.62], [7.14, 5.22, 17.06], [5.59, 1.85, 17.55], [4.81, 4.3, 18.05], [7.95, 0.89, 18.55], [7.16, 3.39, 19.02], [5.62, -0.03, 19.53], [4.83, 2.46, 20.02], [5.61, 4.93, 20.5], [7.18, 1.51, 21.0], [3.28, 3.99, 21.5], [4.84, 0.6, 21.96], [5.64, 3.09, 22.44], [4.85, 5.54, 22.96], [7.99, 2.12, 23.48], [7.18, 4.58, 24.0], [11.55, 4.6, 2.04], [10.75, 2.14, 2.56], [9.2, 5.56, 3.08], [8.41, 3.11, 3.6], [9.22, 0.62, 4.08], [10.77, 4.03, 4.54], [11.55, 1.57, 5.04], [8.44, 4.99, 5.53], [9.22, 2.51, 6.02], [13.12, 0.03, 6.53], [11.57, 3.43, 7.0], [10.79, 0.96, 7.5], [9.22, 4.37, 7.97], [13.14, 1.91, 8.49], [11.58, 5.32, 8.97], [10.78, 2.83, 9.43], [11.59, 0.38, 9.97], [8.48, 3.77, 10.41], [9.25, 1.28, 11.02], [10.73, 4.67, 11.34], [11.66, 2.23, 11.8], [8.41, 5.56, 12.26], [9.37, 3.06, 13.02], [10.33, 5.51, 13.8], [11.69, 2.16, 14.21], [7.92, 4.56, 14.63], [9.51, 1.22, 15.07], [10.23, 3.7, 15.62], [11.89, 0.27, 16.02], [12.66, 2.72, 16.6], [11.81, 5.25, 17.12], [10.3, 1.81, 17.56], [9.51, 4.29, 18.08], [12.63, 0.88, 18.51], [11.85, 3.36, 19.02], [10.3, -0.04, 19.51], [9.51, 2.44, 20.02], [10.3, 4.93, 20.52], [11.86, 1.52, 20.99], [7.97, 3.99, 21.5], [9.52, 0.59, 21.96], [10.32, 3.08, 22.44], [9.53, 5.54, 22.96], [12.67, 2.12, 23.47], [11.87, 4.58, 24.0], [-1.18, 5.79, 12.5]]}, "notes_on_the_results": {"doubts": ["For Zr as an interstitial, or on a site beside an interstitial Ru atom, at the boundary: its highest hop along [1-100] moves 6 atoms at once, by 12.0 Å in all, in a cell only 9.2 Å wide, so its barrier may depend on that width.", "For Zr as an interstitial, or on a site beside an interstitial Ru atom, at the boundary: its highest hop along [11-2-2] moves 6 atoms at once, by 12.0 Å in all, in a cell only 9.2 Å wide, so its barrier may depend on that width."]}, "run_times": ["search for forms and paths on the learned potential PET-MAD, 27 runs (95 to 157 atoms): 2 to 2,544 s each on 8 vCPUs (AMD EPYC, Intel Xeon).", "search for forms and paths on the learned potential PET-MAD, 2 runs (155 to 157 atoms): 3,466 to 6,975 s each on 16 vCPUs (AMD EPYC, Intel Xeon).", "force constants on the learned potential PET-MAD, from which DFT's optimiser starts, 18 runs (155 to 157 atoms): 45 to 360 s each on 8 vCPUs (AMD EPYC, Intel Xeon).", "r²SCAN relaxations of forms, paths and saddles in the DFT code, 28 runs (155 to 157 atoms): 12 to 277 s each on one H100.", "r²SCAN single point, with a search for lower electronic states, in the DFT code, 20 runs (155 to 157 atoms): 45 to 77 s each on one H100.", "PBEsol stresses of the perfect crystal, for its lattice, in the DFT code (2 atoms): 13 s on 16 vCPUs (AMD EPYC).", "PBEsol single point, with a search for lower electronic states, in the DFT code, 8 runs (155 to 157 atoms): 27 to 35 s each on one H100.", "RPBE stresses of the perfect crystal, for its lattice, in the DFT code (2 atoms): 13 s on 16 vCPUs (AMD EPYC).", "RPBE single point, with a search for lower electronic states, in the DFT code, 7 runs (155 to 157 atoms): 27 to 35 s each on one H100.", "RPBE single point, with a search for lower electronic states, in the DFT code (156 atoms): 25 s on one H200.", "r²SCAN relaxations of forms, paths and saddles in the DFT code, 8 runs (95 to 96 atoms): 235 to 656 s each on 8 vCPUs (AMD EPYC 9755).", "r²SCAN single point, with a search for lower electronic states, in the DFT code, 8 runs (95 to 96 atoms): 676 to 1,275 s each on 8 vCPUs (AMD EPYC, AMD EPYC 9755, Intel Xeon 6975P-C).", "PBEsol single point, with a search for lower electronic states, in the DFT code, 4 runs (95 to 96 atoms): 238 to 504 s each on 8 vCPUs (AMD EPYC, AMD EPYC 9755).", "RPBE single point, with a search for lower electronic states, in the DFT code, 4 runs (95 to 96 atoms): 251 to 564 s each on 8 vCPUs (AMD EPYC, AMD EPYC 9755)."]}